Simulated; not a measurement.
{"material": "4 layers of GaSe, stacked as AbbA BaaB AbbA BaaB", "series": ["4 layers of GaSe: the stacking changes"], "method": "Plane-wave PAW DFT in VASP, with static nuclei and a dipole correction, for a free-standing stack. It's relaxed in r²SCAN+rVV10 at 480 eV and 12×12 k-points, and again in each of rev-vdW-DF2, optB86b-vdW and LDA, on that method's own lattice. The lattice is the lone layer's. HSE06-D3(BJ) gives single points on the r²SCAN+rVV10 structures, at 350 eV and 6×6 k-points. Levels are generalised Kohn–Sham ones, on the mesh and the lines of symmetry, or for HSE06 on its mesh and at the main method's edges and valleys. Spin–orbit coupling is left out unless it's named, and starts with spin were tried in r²SCAN+rVV10. Each layer's type of structure is assumed, and it may never have been made in that form. The stacking is chosen, and keeps its threefold symmetry. It needn't be the lowest. The FFT grids are set by hand, so that compared runs share them, and VASP warns wherever one is under its accurate size.", "definitions": "A stacking's letters are its planes' sites from the bottom, with capitals for the anions and a space between layers. Two layers are parallel if the sites run the same way from the first plane of each to its second. The binding energy is against the layers alone on the same lattice, per area of one interface, and a spacing is between the facing planes of atoms. The potential's step is the electrostatic potential in the vacuum above less that below, and so is positive where the dipole points up. An electron's vacuum level is that much higher below than above. The polarisation is the dipole per area, which is ε₀ times the step. The moved electrons are those that cross the middle of a gap as the layers are put together.", "known_errors": ["Against measurements, r²SCAN+rVV10's mean absolute error, as a share of their mean, is 16% for the steps of BN's and four dichalcogenides' parallel stacks of 2 to 6 layers (chiefly Wang et al., arXiv:2108.07659, and Cao et al., arXiv:2407.20303; 14 values, mostly too low; 18% in changes between like cases, with 13 of 16 the right way; mark met); 0.3% for hexagonal layers' lattice constants, against their bulk crystals' (11 values, mostly too high; 2.2% in changes between like cases, with 53 of 53 the right way; mark met); 1.6% for the distances between layers' middles, against their bulk crystals' (13 values, mostly too high; 3.4% in changes between like cases, with 67 of 67 the right way; mark met). The marks are our own, and were set beforehand.", "r²SCAN+rVV10's steps are 10% off measured ones in bilayers and 20% in thicker stacks, for BN and dichalcogenides. It puts MoS₂'s above those of WS₂, MoSe₂ and WSe₂, where the one study of all four puts it lowest.", "The LDA has no long-range dispersion. Its binding energies in an early sample of bilayers differ from r²SCAN+rVV10's by 34% (144 cases, mostly below, and 50% at worst).", "Band edges and gaps weren't checked against measurements. These methods' gaps, HSE06's included, are usually under a free layer's quasiparticle gap."], "layers": [{"layer": "GaSe", "structure": "of GaSe's type", "r²SCAN+rVV10": {"own_lattice_constant_A": 3.751, "strain_percent": 0.0, "size_of_its_own_step_V": 0.0}}], "each_layer_against_the_one_below": ["antiparallel", "antiparallel", "antiparallel"], "lattice_constant_A": {"r²SCAN+rVV10": 3.751, "rev-vdW-DF2": 3.783, "optB86b-vdW": 3.773, "LDA": 3.706}, "binding_energy_meV_per_A2": {"r²SCAN+rVV10": 15.03, "LDA": 8.8}, "spacings_from_the_bottom_A": {"r²SCAN+rVV10": [3.321, 3.318, 3.321], "rev-vdW-DF2": [3.253, 3.246, 3.253], "optB86b-vdW": [3.254, 3.246, 3.254], "LDA": [3.141, 3.14, 3.141]}, "potential's_step_mV": {"r²SCAN+rVV10": 0.0, "rev-vdW-DF2": 0.0, "optB86b-vdW": 0.0, "LDA": 0.0, "HSE06-D3(BJ)": 0.0}, "methods_agree_on_its_sign": "too small to tell", "polarisation_pC_per_m": {"r²SCAN+rVV10": 0.0, "rev-vdW-DF2": 0.0, "optB86b-vdW": 0.0, "LDA": 0.0, "HSE06-D3(BJ)": 0.0}, "rise_of_the_mean_potential_at_the_atoms_from_each_layer_to_the_next_mV": {"r²SCAN+rVV10": [7.6, 0.0, -7.6], "rev-vdW-DF2": [12.0, 0.0, -12.0], "rev-vdW-DF2 with spin–orbit coupling": [12.1, 0.0, -12.1], "optB86b-vdW": [10.9, 0.0, -10.9], "LDA": [10.3, 0.0, -10.3], "HSE06": [8.5, 0.0, -8.5]}, "electrons_moved_up_across_each_gap_1e12_per_cm2": {"r²SCAN+rVV10": [-0.04, 0.0, 0.04]}, "gap_eV": {"r²SCAN+rVV10": 1.725, "rev-vdW-DF2": 1.05, "rev-vdW-DF2 with spin–orbit coupling": 1.032, "optB86b-vdW": 1.138, "LDA": 1.21, "HSE06": 2.137}, "valence_and_conduction_edges_against_the_vacuum_above_eV": {"r²SCAN+rVV10": [-5.504, -3.779], "rev-vdW-DF2": [-5.451, -4.401], "rev-vdW-DF2 with spin–orbit coupling": [-5.429, -4.397], "optB86b-vdW": [-5.421, -4.283], "LDA": [-5.359, -4.15], "HSE06": [-5.739, -3.602]}, "their_places": {"r²SCAN+rVV10": ["0.07 of the way from Γ to K, with 14%, 36%, 36% and 14% on the layers from the bottom", "Γ, with 19%, 31%, 31% and 19% on the layers from the bottom"], "rev-vdW-DF2 with spin–orbit coupling": ["0.11 of the way from Γ to K, with 15%, 35%, 35% and 15% on the layers from the bottom", "Γ, with 21%, 29%, 29% and 21% on the layers from the bottom"], "HSE06": ["0.08 of the way from Γ to M, with 14%, 36%, 36% and 14% on the layers from the bottom", "Γ, with 19%, 31%, 31% and 19% on the layers from the bottom"]}, "r²SCAN+rVV10_structure": {"cell_A": [[3.2484, -1.8754, 0.0], [3.2484, 1.8754, 0.0], [0.0, 0.0, 43.0]], "fractional_positions": {"Se": "0.0000 0.0000 0.1629; 0.0000 0.0000 0.2736; 0.3333 0.3333 0.3508; 0.3333 0.3333 0.4614; 0.0000 0.0000 0.5386; 0.0000 0.0000 0.6492; 0.3333 0.3333 0.7264; 0.3333 0.3333 0.8371", "Ga": "0.3333 0.3333 0.1899; 0.3333 0.3333 0.2465; 0.0000 0.0000 0.3778; 0.0000 0.0000 0.4344; 0.3333 0.3333 0.5656; 0.3333 0.3333 0.6222; 0.0000 0.0000 0.7535; 0.0000 0.0000 0.8101"}}, "run_times": ["r²SCAN+rVV10 relaxation in VASP, 2 runs (4 atoms): 342 to 407 s each on 8 vCPUs (AMD EPYC).", "r²SCAN+rVV10 relaxation in VASP (16 atoms): 1,417 s on 32 vCPUs (Intel Xeon).", "r²SCAN+rVV10 relaxation in VASP (4 atoms): 218 s on 16 vCPUs (AMD EPYC).", "r²SCAN+rVV10 single point and bands in VASP (16 atoms): 716 s on 32 vCPUs (AMD EPYC).", "rev-vdW-DF2 relaxation in VASP, 2 runs (4 atoms): 113 to 240 s each on 8 vCPUs (Intel Xeon).", "rev-vdW-DF2 relaxation in VASP (16 atoms): 1,205 s on 16 vCPUs (AMD EPYC).", "rev-vdW-DF2 single point and bands in VASP (16 atoms): 272 s on 32 vCPUs (Intel Xeon).", "rev-vdW-DF2 single point and bands with spin–orbit coupling in VASP (16 atoms): 1,478 s on 32 vCPUs (AMD EPYC).", "optB86b-vdW relaxation in VASP, 2 runs (4 atoms): 100 to 213 s each on 8 vCPUs (AMD EPYC, Intel Xeon).", "optB86b-vdW relaxation in VASP (16 atoms): 899 s on 16 vCPUs (AMD EPYC).", "optB86b-vdW single point and bands in VASP (16 atoms): 272 s on 32 vCPUs (AMD EPYC).", "LDA relaxation in VASP, 2 runs (4 atoms): 64 to 106 s each on 8 vCPUs (AMD EPYC, Intel Xeon).", "LDA relaxation in VASP (16 atoms): 865 s on 16 vCPUs (AMD EPYC).", "LDA single point and bands in VASP (16 atoms): 330 s on 32 vCPUs (AMD EPYC).", "r²SCAN+rVV10 single points with spin in VASP (16 atoms): 1,752 s on 32 vCPUs (AMD EPYC).", "r²SCAN+rVV10 single points of the layers, together and alone, in VASP (16 atoms): 999 s on 32 vCPUs (AMD EPYC).", "HSE06-D3(BJ) single point in VASP (16 atoms): 2,335 s on 32 vCPUs (AMD EPYC)."]}